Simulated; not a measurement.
{"material": "amorphous DyGaO₃ on GaN", "family": "amorphous insulators on GaN and silicon carbide", "design": {"channel": "GaN", "host": "Dy", "guest": "Ga", "share": 0.5, "nitrogen": 0}, "what": "one periodic stack of amorphous DyGaO₃ and GaN(0001), with two interfaces", "formula": "Dy23Ga143H18N120O78", "method": "Quenched from the melt with the learned potential PET-MAD, and partly relaxed in r²SCAN (our DFT code) with the channel's inner planes held. The barriers use this stack's line-up, HSE06 edges for the channel, and dielectric-dependent PBE0 edges for the vibrating glass. The channel is two mirrored halves, whose backs are capped with hydrogen and face each other across a gap.", "check_against_measurements": {"summary": "Barriers for holes were compared with 18 photoemission values from three groups, mostly of simple oxides on GaN. A change of insulator within one group's values was 0.63 eV off, against 1.03 eV for predicting no change, but among the metal oxides alone it was hardly better than predicting no change. Barriers for electrons failed the same check (1.6 eV off, no better than no change), and oxynitrides, the interface's own dipole and the other properties are unchecked.", "properties": {"barrier for holes": {"bar": "missed, with an error in a change of 0.63 eV, where 0.5 was allowed and predicting no change gives 1.03", "least_change_taken_as_resolved": "0.65 eV"}}, "failed": {"barrier for electrons": "an error in a change of 1.63 eV, against a bar of 0.50 and 1.60 for predicting no change"}}, "known_limit": "Against 12 measured cases on GaN and SiC, ten of this method's conduction edges were within about 0.8 eV, as often high as low. MgO's was about 3 eV too low, and that of an oxide of Al and Ti 1.5 eV too high. So a change in the barrier for electrons between insulators was no better than predicting none. Where our DFT code holds a lanthanide's 4f shell in the core, it uses pslibrary's PAW files with an added f projector. That projector was set by agreement with VASP, so a repeat in VASP isn't wholly independent.", "caveats": ["The learned potential treated Dy as Y. DFT has Dy with its 4f shell in the core, so the edges leave out any 4f levels.", "By our own rule, a cell is partly crystallised if its cations' strongest Bragg peak is over half a perfect crystal's. Glassy ones have 0.15 to 0.4 of it, and some lie between.", "The hybrid's gaps of these glasses can miss those of real films by about 2 eV either way. Silica's is 9.9 eV against a measured 8.9 (Afanas'ev and Stesmans, 2000), and MgO's barriers on GaN are 2.3 eV for holes and 0.1 for electrons, against a measured 1.2 and 2.8 (Supardan and colleagues, 2019)."], "against_photoemission": "This very pair wasn't compared. In the check's Ga₂O₃ on GaN, the insulator's conduction edge over the channel's valence edge is 0.38 eV below one group's measured value, and the barrier for holes is within 0.1 eV of one group's measured value. This design may miss by another amount.", "quench_ps": 13.8, "partly_crystallised": false, "strongest_bragg_peak_of_the_cations": 0.258, "barriers_ev": {"electrons": 1.321, "holes": 0.847}, "r2scan_gap_at_one_k_point_ev": 2.284, "largest_force_left_ev_angstrom": 0.075, "structure_from_learned_potential": {"lattice_angstrom": [[9.567, 5.524, 0.0], [-9.567, 5.524, 0.0], [0.0, 0.0, 47.241]], "sites_fractional": [["Ga", 0.0019, 0.5023, 0.5939], ["Ga", 0.1717, 0.8383, 0.5913], ["Ga", 0.0006, 0.0049, 0.5925], ["Ga", 0.1659, 0.3334, 0.5925], ["Ga", 0.3313, 0.6689, 0.5936], ["Ga", 0.336, 0.1675, 0.5945], ["Ga", 0.5027, 0.5025, 0.5969], ["Ga", 0.674, 0.8396, 0.5946], ["Ga", 0.4999, 0.0017, 0.5963], ["Ga", 0.6703, 0.3401, 0.5929], ["Ga", 0.8416, 0.6757, 0.5928], ["Ga", 0.8384, 0.1728, 0.5944], ["N", 0.1667, 0.6686, 0.5793], ["N", 0.3391, 0.0042, 0.5799], ["N", 0.1698, 0.1675, 0.5797], ["N", 0.337, 0.5027, 0.5818], ["N", 0.5035, 0.8361, 0.5816], ["N", 0.5008, 0.3369, 0.581], ["N", 0.6693, 0.6696, 0.5816], ["N", 0.8354, 0.0058, 0.5799], ["N", 0.6682, 0.1692, 0.5817], ["N", 0.8378, 0.5067, 0.5801], ["N", 0.0042, 0.8403, 0.5796], ["N", 0.0007, 0.3367, 0.5796], ["Ga", 0.1665, 0.6662, 0.5385], ["Ga", 0.335, 0.0012, 0.5389], ["Ga", 0.1674, 0.1665, 0.5387], ["Ga", 0.3346, 0.5005, 0.5396], ["Ga", 0.5006, 0.8343, 0.5397], ["Ga", 0.4996, 0.334, 0.5395], ["Ga", 0.6663, 0.6666, 0.5396], ["Ga", 0.8333, 0.0008, 0.5388], ["Ga", 0.6666, 0.1664, 0.5397], ["Ga", 0.8344, 0.5009, 0.5388], ["Ga", 0.0004, 0.8342, 0.5383], ["Ga", 0.9997, 0.3336, 0.5387], ["N", 0.0, 0.5, 0.5254], ["N", 0.1667, 0.8333, 0.5254], ["N", 0.0, 0.0, 0.5254], ["N", 0.1667, 0.3333, 0.5254], ["N", 0.3333, 0.6667, 0.5254], ["N", 0.3333, 0.1667, 0.5254], ["N", 0.5, 0.5, 0.5254], ["N", 0.6667, 0.8333, 0.5254], ["N", 0.5, 0.0, 0.5254], ["N", 0.6667, 0.3333, 0.5254], ["N", 0.8333, 0.6667, 0.5254], ["N", 0.8333, 0.1667, 0.5254], ["Ga", 0.0, 0.5, 0.484], ["Ga", 0.1667, 0.8333, 0.484], ["Ga", 0.0, 0.0, 0.484], ["Ga", 0.1667, 0.3333, 0.484], ["Ga", 0.3333, 0.6667, 0.484], ["Ga", 0.3333, 0.1667, 0.484], ["Ga", 0.5, 0.5, 0.484], ["Ga", 0.6667, 0.8333, 0.484], ["Ga", 0.5, 0.0, 0.484], ["Ga", 0.6667, 0.3333, 0.484], ["Ga", 0.8333, 0.6667, 0.484], ["Ga", 0.8333, 0.1667, 0.484], ["N", 0.1667, 0.6667, 0.4704], ["N", 0.3333, 1.0, 0.4704], ["N", 0.1667, 0.1667, 0.4704], ["N", 0.3333, 0.5, 0.4704], ["N", 0.5, 0.8333, 0.4704], ["N", 0.5, 0.3333, 0.4704], ["N", 0.6667, 0.6667, 0.4704], ["N", 0.8333, 1.0, 0.4704], ["N", 0.6667, 0.1667, 0.4704], ["N", 0.8333, 0.5, 0.4704], ["N", 0.0, 0.8333, 0.4704], ["N", 1.0, 0.3333, 0.4704], ["Ga", 0.1667, 0.6667, 0.429], ["Ga", 0.3333, 1.0, 0.429], ["Ga", 0.1667, 0.1667, 0.429], ["Ga", 0.3333, 0.5, 0.429], ["Ga", 0.5, 0.8333, 0.429], ["Ga", 0.5, 0.3333, 0.429], ["Ga", 0.6667, 0.6667, 0.429], ["Ga", 0.8333, 1.0, 0.429], ["Ga", 0.6667, 0.1667, 0.429], ["Ga", 0.8333, 0.5, 0.429], ["Ga", 0.0, 0.8333, 0.429], ["Ga", 1.0, 0.3333, 0.429], ["N", 0.0, 0.5, 0.4154], ["N", 0.1667, 0.8333, 0.4154], ["N", 0.0, 0.0, 0.4154], ["N", 0.1667, 0.3333, 0.4154], ["N", 0.3333, 0.6667, 0.4154], ["N", 0.3333, 0.1667, 0.4154], ["N", 0.5, 0.5, 0.4154], ["N", 0.6667, 0.8333, 0.4154], ["N", 0.5, 0.0, 0.4154], ["N", 0.6667, 0.3333, 0.4154], ["N", 0.8333, 0.6667, 0.4154], ["N", 0.8333, 0.1667, 0.4154], ["Ga", 0.0, 0.5, 0.374], ["Ga", 0.1667, 0.8333, 0.374], ["Ga", 0.0, 0.0, 0.374], ["Ga", 0.1667, 0.3333, 0.374], ["Ga", 0.3333, 0.6667, 0.374], ["Ga", 0.3333, 0.1667, 0.374], ["Ga", 0.5, 0.5, 0.374], ["Ga", 0.6667, 0.8333, 0.374], ["Ga", 0.5, 0.0, 0.374], ["Ga", 0.6667, 0.3333, 0.374], ["Ga", 0.8333, 0.6667, 0.374], ["Ga", 0.8333, 0.1667, 0.374], ["N", 0.1667, 0.6667, 0.3605], ["N", 0.3333, 1.0, 0.3605], ["N", 0.1667, 0.1667, 0.3605], ["N", 0.3333, 0.5, 0.3605], ["N", 0.5, 0.8333, 0.3605], ["N", 0.5, 0.3333, 0.3605], ["N", 0.6667, 0.6667, 0.3605], ["N", 0.8333, 1.0, 0.3605], ["N", 0.6667, 0.1667, 0.3605], ["N", 0.8333, 0.5, 0.3605], ["N", 0.0, 0.8333, 0.3605], ["N", 1.0, 0.3333, 0.3605], ["H", 0.3333, 1.0, 0.3389], ["H", 0.1667, 0.1667, 0.3389], ["H", 0.3333, 0.5, 0.3389], ["H", 0.5, 0.8333, 0.3389], ["H", 0.6667, 0.6667, 0.3389], ["H", 0.6667, 0.1667, 0.3389], ["H", 0.8333, 0.5, 0.3389], ["H", 0.0, 0.8333, 0.3389], ["H", 1.0, 0.3333, 0.3389], ["Ga", 0.0019, 0.5011, 0.9997], ["Ga", 0.1719, 0.8295, 0.999], ["Ga", 0.9979, 0.9916, 0.0014], ["Ga", 0.1698, 0.3281, 0.0019], ["Ga", 0.3304, 0.657, 0.0002], ["Ga", 0.3327, 0.1622, 0.9963], ["Ga", 0.5039, 0.4975, 0.9994], ["Ga", 0.6671, 0.8319, 0.0071], ["Ga", 0.5065, 0.0007, 0.998], ["Ga", 0.6667, 0.3291, 0.001], ["Ga", 0.8391, 0.6665, 0.0011], ["Ga", 0.8403, 0.1701, 0.9983], ["N", 0.1686, 0.663, 0.0143], ["N", 0.3389, 0.0002, 0.0117], ["N", 0.1677, 0.1605, 0.0136], ["N", 0.3374, 0.4946, 0.0139], ["N", 0.4982, 0.8301, 0.0132], ["N", 0.4974, 0.3281, 0.0129], ["N", 0.6695, 0.6655, 0.0139], ["N", 0.833, 0.0011, 0.0138], ["N", 0.6715, 0.1639, 0.013], ["N", 0.8338, 0.4965, 0.0141], ["N", 0.0053, 0.8296, 0.0143], ["N", 0.0042, 0.3338, 0.0134], ["Ga", 0.1664, 0.6662, 0.055], ["Ga", 0.334, 0.0007, 0.0537], ["Ga", 0.1681, 0.166, 0.0548], ["Ga", 0.3341, 0.4994, 0.0551], ["Ga", 0.4978, 0.8334, 0.0554], ["Ga", 0.4986, 0.3317, 0.0544], ["Ga", 0.6669, 0.6646, 0.0558], ["Ga", 0.835, 0.0025, 0.0557], ["Ga", 0.6673, 0.166, 0.0545], ["Ga", 0.8337, 0.4991, 0.0551], ["Ga", 0.0013, 0.8327, 0.0552], ["Ga", 0.0004, 0.3339, 0.0548], ["N", 0.0, 0.5, 0.0685], ["N", 0.1667, 0.8333, 0.0685], ["N", 0.0, 0.0, 0.0685], ["N", 0.1667, 0.3333, 0.0685], ["N", 0.3333, 0.6667, 0.0685], ["N", 0.3333, 0.1667, 0.0685], ["N", 0.5, 0.5, 0.0685], ["N", 0.6667, 0.8333, 0.0685], ["N", 0.5, 0.0, 0.0685], ["N", 0.6667, 0.3333, 0.0685], ["N", 0.8333, 0.6667, 0.0685], ["N", 0.8333, 0.1667, 0.0685], ["Ga", 0.0, 0.5, 0.11], ["Ga", 0.1667, 0.8333, 0.11], ["Ga", 0.0, 0.0, 0.11], ["Ga", 0.1667, 0.3333, 0.11], ["Ga", 0.3333, 0.6667, 0.11], ["Ga", 0.3333, 0.1667, 0.11], ["Ga", 0.5, 0.5, 0.11], ["Ga", 0.6667, 0.8333, 0.11], ["Ga", 0.5, 0.0, 0.11], ["Ga", 0.6667, 0.3333, 0.11], ["Ga", 0.8333, 0.6667, 0.11], ["Ga", 0.8333, 0.1667, 0.11], ["N", 0.1667, 0.6667, 0.1235], ["N", 0.3333, 1.0, 0.1235], ["N", 0.1667, 0.1667, 0.1235], ["N", 0.3333, 0.5, 0.1235], ["N", 0.5, 0.8333, 0.1235], ["N", 0.5, 0.3333, 0.1235], ["N", 0.6667, 0.6667, 0.1235], ["N", 0.8333, 1.0, 0.1235], ["N", 0.6667, 0.1667, 0.1235], ["N", 0.8333, 0.5, 0.1235], ["N", 0.0, 0.8333, 0.1235], ["N", 1.0, 0.3333, 0.1235], ["Ga", 0.1667, 0.6667, 0.1649], ["Ga", 0.3333, 1.0, 0.1649], ["Ga", 0.1667, 0.1667, 0.1649], ["Ga", 0.3333, 0.5, 0.1649], ["Ga", 0.5, 0.8333, 0.1649], ["Ga", 0.5, 0.3333, 0.1649], ["Ga", 0.6667, 0.6667, 0.1649], ["Ga", 0.8333, 1.0, 0.1649], ["Ga", 0.6667, 0.1667, 0.1649], ["Ga", 0.8333, 0.5, 0.1649], ["Ga", 0.0, 0.8333, 0.1649], ["Ga", 1.0, 0.3333, 0.1649], ["N", 0.0, 0.5, 0.1785], ["N", 0.1667, 0.8333, 0.1785], ["N", 0.0, 0.0, 0.1785], ["N", 0.1667, 0.3333, 0.1785], ["N", 0.3333, 0.6667, 0.1785], ["N", 0.3333, 0.1667, 0.1785], ["N", 0.5, 0.5, 0.1785], ["N", 0.6667, 0.8333, 0.1785], ["N", 0.5, 0.0, 0.1785], ["N", 0.6667, 0.3333, 0.1785], ["N", 0.8333, 0.6667, 0.1785], ["N", 0.8333, 0.1667, 0.1785], ["Ga", 0.0, 0.5, 0.2199], ["Ga", 0.1667, 0.8333, 0.2199], ["Ga", 0.0, 0.0, 0.2199], ["Ga", 0.1667, 0.3333, 0.2199], ["Ga", 0.3333, 0.6667, 0.2199], ["Ga", 0.3333, 0.1667, 0.2199], ["Ga", 0.5, 0.5, 0.2199], ["Ga", 0.6667, 0.8333, 0.2199], ["Ga", 0.5, 0.0, 0.2199], ["Ga", 0.6667, 0.3333, 0.2199], ["Ga", 0.8333, 0.6667, 0.2199], ["Ga", 0.8333, 0.1667, 0.2199], ["N", 0.1667, 0.6667, 0.2335], ["N", 0.3333, 1.0, 0.2335], ["N", 0.1667, 0.1667, 0.2335], ["N", 0.3333, 0.5, 0.2335], ["N", 0.5, 0.8333, 0.2335], ["N", 0.5, 0.3333, 0.2335], ["N", 0.6667, 0.6667, 0.2335], ["N", 0.8333, 1.0, 0.2335], ["N", 0.6667, 0.1667, 0.2335], ["N", 0.8333, 0.5, 0.2335], ["N", 0.0, 0.8333, 0.2335], ["N", 1.0, 0.3333, 0.2335], ["H", 0.3333, 1.0, 0.255], ["H", 0.1667, 0.1667, 0.255], ["H", 0.3333, 0.5, 0.255], ["H", 0.5, 0.8333, 0.255], ["H", 0.6667, 0.6667, 0.255], ["H", 0.6667, 0.1667, 0.255], ["H", 0.8333, 0.5, 0.255], ["H", 0.0, 0.8333, 0.255], ["H", 1.0, 0.3333, 0.255], ["O", 0.675, 0.9022, 0.7342], ["O", 0.0194, 0.5025, 0.6326], ["Ga", 0.8805, 0.3045, 0.8191], ["O", 0.0338, 0.3055, 0.8566], ["O", 0.494, 0.0038, 0.6357], ["Ga", 0.1231, 0.6685, 0.7081], ["Dy", 0.6353, 0.1804, 0.8586], ["O", 0.0064, 0.5015, 0.9601], ["O", 0.1628, 0.5626, 0.6834], ["O", 0.3715, 0.3365, 0.7292], ["Ga", 0.4478, 0.6781, 0.8706], ["O", 0.4784, 0.6552, 0.6907], ["O", 0.4158, 0.3647, 0.9027], ["O", 0.2651, 0.8816, 0.9065], ["Ga", 0.2816, 0.9183, 0.7512], ["Ga", 0.121, 0.1264, 0.9481], ["Dy", 0.7434, 0.7959, 0.8321], ["Dy", 0.1389, 0.1253, 0.713], ["O", 0.8639, 0.2035, 0.959], ["O", 0.9879, 0.9977, 0.633], ["O", 0.8424, 0.3379, 0.6851], ["O", 0.2991, 0.1519, 0.9569], ["O", 0.5037, 0.1906, 0.6875], ["O", 0.987, 0.7873, 0.8911], ["O", 0.0903, 0.7548, 0.6774], ["O", 0.1939, 0.9422, 0.7832], ["Dy", 0.3257, 0.996, 0.6712], ["O", 0.6829, 0.8705, 0.7924], ["Ga", 0.6804, 0.4919, 0.9474], ["O", 0.1579, 0.1695, 0.7987], ["Ga", 0.1552, 0.6648, 0.6497], ["O", 0.8493, 0.6674, 0.8362], ["Ga", 0.061, 0.0114, 0.7791], ["O", 0.1258, 0.0091, 0.6741], ["Dy", 0.4499, 0.455, 0.685], ["O", 0.6965, 0.8628, 0.6338], ["Ga", 0.703, 0.5285, 0.6462], ["O", 0.576, 0.6171, 0.8638], ["O", 0.6904, 0.5177, 0.6849], ["Ga", 0.7946, 0.4546, 0.7041], ["O", 0.0582, 0.6013, 0.8869], ["Dy", 0.3687, 0.8166, 0.9365], ["O", 0.5324, 0.1527, 0.8996], ["Ga", 0.1638, 0.8118, 0.8742], ["Dy", 0.5022, 0.8093, 0.6582], ["Dy", 0.3574, 0.4913, 0.9312], ["O", 0.4166, 0.7948, 0.7916], ["O", 0.1655, 0.8349, 0.6305], ["O", 0.6864, 0.012, 0.6791], ["O", 0.5307, 0.5123, 0.6366], ["O", 0.2342, 0.7408, 0.7399], ["Ga", 0.881, 0.1347, 0.8658], ["O", 0.4703, 0.0507, 0.8256], ["O", 0.3169, 0.6825, 0.6322], ["Ga", 0.0342, 0.9706, 0.8817], ["Ga", 0.3958, 0.8564, 0.8267], ["O", 0.8596, 0.6913, 0.6335], ["O", 0.3883, 0.8561, 0.69], ["O", 0.8098, 0.1767, 0.7445], ["O", 0.6898, 0.3678, 0.6316], ["Dy", 0.6876, 0.4556, 0.8067], ["O", 0.1613, 0.3114, 0.9616], ["O", 0.3395, 0.3121, 0.8415], ["O", 0.7777, 0.4973, 0.9163], ["O", 0.4751, 0.0209, 0.7542], ["Dy", 0.0058, 0.6811, 0.9329], ["Ga", 0.7868, 0.0662, 0.7138], ["Dy", 0.4489, 0.7655, 0.7258], ["Ga", 0.8335, 0.0218, 0.6531], ["O", 0.9554, 0.5634, 0.7247], ["O", 0.2008, 0.0087, 0.8631], ["O", 0.0268, 0.384, 0.7954], ["O", 0.845, 0.1775, 0.6342], ["O", 0.1145, 0.1044, 0.9098], ["O", 0.2651, 0.0277, 0.7234], ["Ga", 0.028, 0.3584, 0.9462], ["Dy", 0.6821, 0.1831, 0.9322], ["O", 0.7307, 0.2738, 0.7935], ["O", 0.6533, 0.3242, 0.9622], ["O", 0.8909, 0.9739, 0.8638], ["O", 0.1339, 0.416, 0.9142], ["O", 0.3373, 0.6377, 0.9623], ["Ga", 0.4786, 0.4217, 0.8661], ["Dy", 0.1942, 0.3681, 0.8203], ["O", 0.8854, 0.5654, 0.7841], ["O", 0.5216, 0.837, 0.8497], ["O", 0.5334, 0.9994, 0.959], ["O", 0.2075, 0.7777, 0.838], ["Dy", 0.3309, 0.1445, 0.817], ["O", 0.6247, 0.6187, 0.8007], ["Ga", 0.0218, 0.846, 0.6507], ["O", 0.1392, 0.2983, 0.6302], ["Dy", 0.6642, 0.1937, 0.6592], ["O", 0.1824, 0.8059, 0.9611], ["O", 0.9784, 0.9888, 0.7447], ["O", 0.781, 0.1644, 0.8928], ["Dy", 0.333, 0.129, 0.907], ["O", 0.4762, 0.3133, 0.7824], ["O", 0.836, 0.6515, 0.9627], ["Dy", 0.4913, 0.2129, 0.7341], ["Ga", 0.4943, 0.6793, 0.7895], ["Ga", 0.1741, 0.1687, 0.6481], ["O", 0.6992, 0.3784, 0.7371], ["O", 0.8404, 0.3927, 0.8466], ["Dy", 0.7627, 0.7947, 0.7595], ["O", 0.7795, 0.1193, 0.8321], ["O", 0.9432, 0.1148, 0.6885], ["O", 0.3184, 0.1522, 0.6333], ["O", 0.9206, 0.8597, 0.7974], ["Dy", 0.8319, 0.5464, 0.8726], ["Dy", 0.6487, 0.0469, 0.7804], ["Dy", 0.0361, 0.3534, 0.665], ["O", 0.529, 0.5067, 0.9602], ["Dy", 0.8939, 0.3995, 0.7591], ["O", 0.976, 0.9801, 0.9637], ["Dy", 0.0274, 0.7382, 0.8074], ["Ga", 0.4287, 0.4347, 0.7633], ["O", 0.2758, 0.5416, 0.8568], ["Ga", 0.1138, 0.4712, 0.8783], ["O", 0.4263, 0.6901, 0.9086], ["O", 0.3379, 0.4951, 0.7875], ["O", 0.2269, 0.2947, 0.6797], ["O", 0.6072, 0.3732, 0.8528], ["O", 0.5283, 0.631, 0.7508]]}, "structure_after_r2scan": {"lattice_angstrom": [[9.567, 5.524, 0.0], [-9.567, 5.524, 0.0], [0.0, 0.0, 47.241]], "sites_fractional": [["Ga", 0.9997, 0.5019, 0.5938], ["Ga", 0.1687, 0.8383, 0.5917], ["Ga", 0.9974, 0.0043, 0.5927], ["Ga", 0.1625, 0.3325, 0.5927], ["Ga", 0.3279, 0.6687, 0.5938], ["Ga", 0.3324, 0.1674, 0.5948], ["Ga", 0.4989, 0.5022, 0.5969], ["Ga", 0.6709, 0.839, 0.5947], ["Ga", 0.4966, 0.0014, 0.5964], ["Ga", 0.6673, 0.3401, 0.593], ["Ga", 0.8382, 0.6745, 0.5932], ["Ga", 0.8351, 0.1725, 0.5945], ["N", 0.1642, 0.6691, 0.5793], ["N", 0.3359, 0.0041, 0.5801], ["N", 0.1665, 0.167, 0.5797], ["N", 0.3335, 0.5024, 0.5818], ["N", 0.5005, 0.8358, 0.5817], ["N", 0.4976, 0.3367, 0.5811], ["N", 0.6667, 0.6691, 0.5816], ["N", 0.8327, 0.0056, 0.58], ["N", 0.6652, 0.1694, 0.5817], ["N", 0.8355, 0.5064, 0.5801], ["N", 0.0009, 0.8394, 0.5798], ["N", 0.9979, 0.3362, 0.5795], ["Ga", 0.1662, 0.6665, 0.5386], ["Ga", 0.3347, 0.0013, 0.5391], ["Ga", 0.167, 0.1665, 0.5389], ["Ga", 0.3341, 0.5005, 0.5397], ["Ga", 0.5003, 0.8342, 0.5399], ["Ga", 0.4991, 0.3339, 0.5396], ["Ga", 0.666, 0.6666, 0.5397], ["Ga", 0.8331, 0.0009, 0.5389], ["Ga", 0.6662, 0.1664, 0.5398], ["Ga", 0.8341, 0.501, 0.5389], ["Ga", 1.0, 0.8341, 0.5386], ["Ga", 0.9994, 0.3335, 0.5388], ["N", 0.0, 0.5, 0.5254], ["N", 0.1667, 0.8333, 0.5254], ["N", 0.0, 0.0, 0.5254], ["N", 0.1667, 0.3333, 0.5254], ["N", 0.3333, 0.6667, 0.5254], ["N", 0.3333, 0.1667, 0.5254], ["N", 0.5, 0.5, 0.5254], ["N", 0.6667, 0.8333, 0.5254], ["N", 0.5, 0.0, 0.5254], ["N", 0.6667, 0.3333, 0.5254], ["N", 0.8333, 0.6667, 0.5254], ["N", 0.8333, 0.1667, 0.5254], ["Ga", 0.0, 0.5, 0.484], ["Ga", 0.1667, 0.8333, 0.484], ["Ga", 0.0, 0.0, 0.484], ["Ga", 0.1667, 0.3333, 0.484], ["Ga", 0.3333, 0.6667, 0.484], ["Ga", 0.3333, 0.1667, 0.484], ["Ga", 0.5, 0.5, 0.484], ["Ga", 0.6667, 0.8333, 0.484], ["Ga", 0.5, 0.0, 0.484], ["Ga", 0.6667, 0.3333, 0.484], ["Ga", 0.8333, 0.6667, 0.484], ["Ga", 0.8333, 0.1667, 0.484], ["N", 0.1667, 0.6667, 0.4704], ["N", 0.3333, 1.0, 0.4704], ["N", 0.1667, 0.1667, 0.4704], ["N", 0.3333, 0.5, 0.4704], ["N", 0.5, 0.8333, 0.4704], ["N", 0.5, 0.3333, 0.4704], ["N", 0.6667, 0.6667, 0.4704], ["N", 0.8333, 1.0, 0.4704], ["N", 0.6667, 0.1667, 0.4704], ["N", 0.8333, 0.5, 0.4704], ["N", 0.0, 0.8333, 0.4704], ["N", 1.0, 0.3333, 0.4704], ["Ga", 0.1667, 0.6667, 0.429], ["Ga", 0.3333, 1.0, 0.429], ["Ga", 0.1667, 0.1667, 0.429], ["Ga", 0.3333, 0.5, 0.429], ["Ga", 0.5, 0.8333, 0.429], ["Ga", 0.5, 0.3333, 0.429], ["Ga", 0.6667, 0.6667, 0.429], ["Ga", 0.8333, 1.0, 0.429], ["Ga", 0.6667, 0.1667, 0.429], ["Ga", 0.8333, 0.5, 0.429], ["Ga", 0.0, 0.8333, 0.429], ["Ga", 1.0, 0.3333, 0.429], ["N", 0.0, 0.5, 0.4154], ["N", 0.1667, 0.8333, 0.4154], ["N", 0.0, 0.0, 0.4154], ["N", 0.1667, 0.3333, 0.4154], ["N", 0.3333, 0.6667, 0.4154], ["N", 0.3333, 0.1667, 0.4154], ["N", 0.5, 0.5, 0.4154], ["N", 0.6667, 0.8333, 0.4154], ["N", 0.5, 0.0, 0.4154], ["N", 0.6667, 0.3333, 0.4154], ["N", 0.8333, 0.6667, 0.4154], ["N", 0.8333, 0.1667, 0.4154], ["Ga", 0.0, 0.5, 0.374], ["Ga", 0.1667, 0.8333, 0.374], ["Ga", 0.0, 0.0, 0.374], ["Ga", 0.1667, 0.3333, 0.374], ["Ga", 0.3333, 0.6667, 0.374], ["Ga", 0.3333, 0.1667, 0.374], ["Ga", 0.5, 0.5, 0.374], ["Ga", 0.6667, 0.8333, 0.374], ["Ga", 0.5, 0.0, 0.374], ["Ga", 0.6667, 0.3333, 0.374], ["Ga", 0.8333, 0.6667, 0.374], ["Ga", 0.8333, 0.1667, 0.374], ["N", 0.1667, 0.6667, 0.3605], ["N", 0.3333, 1.0, 0.3605], ["N", 0.1667, 0.1667, 0.3605], ["N", 0.3333, 0.5, 0.3605], ["N", 0.5, 0.8333, 0.3605], ["N", 0.5, 0.3333, 0.3605], ["N", 0.6667, 0.6667, 0.3605], ["N", 0.8333, 1.0, 0.3605], ["N", 0.6667, 0.1667, 0.3605], ["N", 0.8333, 0.5, 0.3605], ["N", 0.0, 0.8333, 0.3605], ["N", 1.0, 0.3333, 0.3605], ["H", 0.3333, 1.0, 0.3389], ["H", 0.1667, 0.1667, 0.3389], ["H", 0.3333, 0.5, 0.3389], ["H", 0.5, 0.8333, 0.3389], ["H", 0.6667, 0.6667, 0.3389], ["H", 0.6667, 0.1667, 0.3389], ["H", 0.8333, 0.5, 0.3389], ["H", 0.0, 0.8333, 0.3389], ["H", 1.0, 0.3333, 0.3389], ["Ga", 0.0003, 0.4997, 0.9996], ["Ga", 0.1706, 0.8285, 0.9989], ["Ga", 0.9946, 0.9904, 0.0018], ["Ga", 0.1667, 0.3268, 0.0016], ["Ga", 0.3292, 0.6575, 0.9994], ["Ga", 0.3296, 0.1607, 0.9959], ["Ga", 0.5008, 0.496, 0.9987], ["Ga", 0.6655, 0.8316, 0.0064], ["Ga", 0.5046, 0.0007, 0.9978], ["Ga", 0.6631, 0.3274, 0.002], ["Ga", 0.8368, 0.6645, 0.9994], ["Ga", 0.8354, 0.1684, 0.9981], ["N", 0.1672, 0.6616, 0.0142], ["N", 0.337, 0.9999, 0.0117], ["N", 0.1656, 0.1598, 0.0136], ["N", 0.3349, 0.4941, 0.0134], ["N", 0.4967, 0.8295, 0.0131], ["N", 0.4933, 0.3275, 0.0132], ["N", 0.668, 0.6645, 0.0131], ["N", 0.8305, 0.0008, 0.014], ["N", 0.6688, 0.1626, 0.0135], ["N", 0.8325, 0.4963, 0.0138], ["N", 0.0022, 0.8271, 0.0138], ["N", 0.0013, 0.3319, 0.0132], ["Ga", 0.1664, 0.666, 0.0548], ["Ga", 0.3339, 0.0009, 0.0536], ["Ga", 0.168, 0.1661, 0.0547], ["Ga", 0.3338, 0.4994, 0.0547], ["Ga", 0.4976, 0.8333, 0.0551], ["Ga", 0.4976, 0.3317, 0.0544], ["Ga", 0.6669, 0.6645, 0.0553], ["Ga", 0.8343, 0.0023, 0.0556], ["Ga", 0.667, 0.1656, 0.0546], ["Ga", 0.8338, 0.4996, 0.0548], ["Ga", 0.0008, 0.8319, 0.0548], ["Ga", 1.0, 0.3336, 0.0546], ["N", 0.0, 0.5, 0.0685], ["N", 0.1667, 0.8333, 0.0685], ["N", 0.0, 0.0, 0.0685], ["N", 0.1667, 0.3333, 0.0685], ["N", 0.3333, 0.6667, 0.0685], ["N", 0.3333, 0.1667, 0.0685], ["N", 0.5, 0.5, 0.0685], ["N", 0.6667, 0.8333, 0.0685], ["N", 0.5, 0.0, 0.0685], ["N", 0.6667, 0.3333, 0.0685], ["N", 0.8333, 0.6667, 0.0685], ["N", 0.8333, 0.1667, 0.0685], ["Ga", 0.0, 0.5, 0.11], ["Ga", 0.1667, 0.8333, 0.11], ["Ga", 0.0, 0.0, 0.11], ["Ga", 0.1667, 0.3333, 0.11], ["Ga", 0.3333, 0.6667, 0.11], ["Ga", 0.3333, 0.1667, 0.11], ["Ga", 0.5, 0.5, 0.11], ["Ga", 0.6667, 0.8333, 0.11], ["Ga", 0.5, 0.0, 0.11], ["Ga", 0.6667, 0.3333, 0.11], ["Ga", 0.8333, 0.6667, 0.11], ["Ga", 0.8333, 0.1667, 0.11], ["N", 0.1667, 0.6667, 0.1235], ["N", 0.3333, 1.0, 0.1235], ["N", 0.1667, 0.1667, 0.1235], ["N", 0.3333, 0.5, 0.1235], ["N", 0.5, 0.8333, 0.1235], ["N", 0.5, 0.3333, 0.1235], ["N", 0.6667, 0.6667, 0.1235], ["N", 0.8333, 1.0, 0.1235], ["N", 0.6667, 0.1667, 0.1235], ["N", 0.8333, 0.5, 0.1235], ["N", 0.0, 0.8333, 0.1235], ["N", 1.0, 0.3333, 0.1235], ["Ga", 0.1667, 0.6667, 0.1649], ["Ga", 0.3333, 1.0, 0.1649], ["Ga", 0.1667, 0.1667, 0.1649], ["Ga", 0.3333, 0.5, 0.1649], ["Ga", 0.5, 0.8333, 0.1649], ["Ga", 0.5, 0.3333, 0.1649], ["Ga", 0.6667, 0.6667, 0.1649], ["Ga", 0.8333, 1.0, 0.1649], ["Ga", 0.6667, 0.1667, 0.1649], ["Ga", 0.8333, 0.5, 0.1649], ["Ga", 0.0, 0.8333, 0.1649], ["Ga", 1.0, 0.3333, 0.1649], ["N", 0.0, 0.5, 0.1785], ["N", 0.1667, 0.8333, 0.1785], ["N", 0.0, 0.0, 0.1785], ["N", 0.1667, 0.3333, 0.1785], ["N", 0.3333, 0.6667, 0.1785], ["N", 0.3333, 0.1667, 0.1785], ["N", 0.5, 0.5, 0.1785], ["N", 0.6667, 0.8333, 0.1785], ["N", 0.5, 0.0, 0.1785], ["N", 0.6667, 0.3333, 0.1785], ["N", 0.8333, 0.6667, 0.1785], ["N", 0.8333, 0.1667, 0.1785], ["Ga", 0.0, 0.5, 0.2199], ["Ga", 0.1667, 0.8333, 0.2199], ["Ga", 0.0, 0.0, 0.2199], ["Ga", 0.1667, 0.3333, 0.2199], ["Ga", 0.3333, 0.6667, 0.2199], ["Ga", 0.3333, 0.1667, 0.2199], ["Ga", 0.5, 0.5, 0.2199], ["Ga", 0.6667, 0.8333, 0.2199], ["Ga", 0.5, 0.0, 0.2199], ["Ga", 0.6667, 0.3333, 0.2199], ["Ga", 0.8333, 0.6667, 0.2199], ["Ga", 0.8333, 0.1667, 0.2199], ["N", 0.1667, 0.6667, 0.2335], ["N", 0.3333, 1.0, 0.2335], ["N", 0.1667, 0.1667, 0.2335], ["N", 0.3333, 0.5, 0.2335], ["N", 0.5, 0.8333, 0.2335], ["N", 0.5, 0.3333, 0.2335], ["N", 0.6667, 0.6667, 0.2335], ["N", 0.8333, 1.0, 0.2335], ["N", 0.6667, 0.1667, 0.2335], ["N", 0.8333, 0.5, 0.2335], ["N", 0.0, 0.8333, 0.2335], ["N", 1.0, 0.3333, 0.2335], ["H", 0.3333, 1.0, 0.255], ["H", 0.1667, 0.1667, 0.255], ["H", 0.3333, 0.5, 0.255], ["H", 0.5, 0.8333, 0.255], ["H", 0.6667, 0.6667, 0.255], ["H", 0.6667, 0.1667, 0.255], ["H", 0.8333, 0.5, 0.255], ["H", 0.0, 0.8333, 0.255], ["H", 1.0, 0.3333, 0.255], ["O", 0.659, 0.8997, 0.7353], ["O", 0.0146, 0.5001, 0.6325], ["Ga", 0.8599, 0.2893, 0.8193], ["O", 0.0084, 0.2905, 0.8554], ["O", 0.4863, 0.0022, 0.6357], ["Ga", 0.1067, 0.6616, 0.7082], ["Dy", 0.6121, 0.1647, 0.8588], ["O", 0.0058, 0.498, 0.9601], ["O", 0.152, 0.5584, 0.6837], ["O", 0.3614, 0.3336, 0.7295], ["Ga", 0.4264, 0.6575, 0.8691], ["O", 0.4673, 0.6527, 0.691], ["O", 0.3918, 0.3458, 0.9027], ["O", 0.2262, 0.8447, 0.9081], ["Ga", 0.2672, 0.9115, 0.7515], ["Ga", 0.1105, 0.1204, 0.9482], ["Dy", 0.7209, 0.7822, 0.8322], ["Dy", 0.125, 0.1186, 0.7135], ["O", 0.8505, 0.1991, 0.9587], ["O", 0.9808, 0.9953, 0.6329], ["O", 0.8327, 0.3353, 0.685], ["O", 0.2876, 0.1433, 0.9565], ["O", 0.4935, 0.1865, 0.6878], ["O", 0.9532, 0.7604, 0.8928], ["O", 0.0755, 0.7475, 0.6773], ["O", 0.1773, 0.9314, 0.7834], ["Dy", 0.3168, 0.9936, 0.6713], ["O", 0.6653, 0.8614, 0.7926], ["Ga", 0.6702, 0.4796, 0.9471], ["O", 0.1491, 0.1634, 0.796], ["Ga", 0.148, 0.6622, 0.6502], ["O", 0.8268, 0.6535, 0.8368], ["Ga", 0.0444, 0.9997, 0.7787], ["O", 0.1172, 0.0056, 0.6745], ["Dy", 0.4377, 0.4518, 0.6859], ["O", 0.6888, 0.8626, 0.6337], ["Ga", 0.6928, 0.5265, 0.6467], ["O", 0.5539, 0.5945, 0.8634], ["O", 0.6765, 0.5112, 0.6852], ["Ga", 0.7811, 0.4482, 0.7045], ["O", 0.0324, 0.5808, 0.8855], ["Dy", 0.3691, 0.8199, 0.9354], ["O", 0.5001, 0.1111, 0.9], ["Ga", 0.1403, 0.7911, 0.8738], ["Dy", 0.4939, 0.8065, 0.6585], ["Dy", 0.3461, 0.4861, 0.9306], ["O", 0.3996, 0.7886, 0.789], ["O", 0.1585, 0.8335, 0.6308], ["O", 0.675, 0.009, 0.6791], ["O", 0.5222, 0.512, 0.6366], ["O", 0.2214, 0.7367, 0.7391], ["Ga", 0.8589, 0.1186, 0.8659], ["O", 0.4472, 0.0341, 0.8267], ["O", 0.31, 0.6819, 0.6322], ["Ga", 0.0038, 0.9445, 0.8839], ["Ga", 0.3768, 0.8419, 0.825], ["O", 0.8509, 0.6888, 0.6338], ["O", 0.3773, 0.8522, 0.6896], ["O", 0.7988, 0.1719, 0.7439], ["O", 0.6816, 0.3666, 0.6317], ["Dy", 0.6774, 0.4467, 0.8078], ["O", 0.154, 0.3075, 0.9613], ["O", 0.3093, 0.2856, 0.8421], ["O", 0.744, 0.444, 0.9159], ["O", 0.4606, 0.0169, 0.7541], ["Dy", 0.0108, 0.6749, 0.9325], ["Ga", 0.7742, 0.0597, 0.7137], ["Dy", 0.4339, 0.7611, 0.7261], ["Ga", 0.8241, 0.0198, 0.6533], ["O", 0.9408, 0.558, 0.7251], ["O", 0.17, 0.9794, 0.8654], ["O", 0.0044, 0.3603, 0.7949], ["O", 0.8369, 0.1761, 0.6343], ["O", 0.0914, 0.0858, 0.9104], ["O", 0.2514, 0.0223, 0.7237], ["Ga", 0.0162, 0.3487, 0.9459], ["Dy", 0.6703, 0.1883, 0.9312], ["O", 0.7128, 0.2616, 0.7927], ["O", 0.6382, 0.3149, 0.9641], ["O", 0.8677, 0.9569, 0.8646], ["O", 0.1195, 0.4049, 0.9137], ["O", 0.3391, 0.6418, 0.9615], ["Ga", 0.4515, 0.4, 0.8658], ["Dy", 0.1729, 0.3508, 0.8198], ["O", 0.8759, 0.5562, 0.7855], ["O", 0.5018, 0.8039, 0.8446], ["O", 0.5297, 0.0006, 0.959], ["O", 0.19, 0.7605, 0.8378], ["Dy", 0.3247, 0.1415, 0.814], ["O", 0.6146, 0.6114, 0.799], ["Ga", 0.0131, 0.8424, 0.6512], ["O", 0.1312, 0.2955, 0.6302], ["Dy", 0.6541, 0.1918, 0.6593], ["O", 0.1817, 0.8029, 0.9614], ["O", 0.9603, 0.9763, 0.7442], ["O", 0.7639, 0.1575, 0.8923], ["Dy", 0.3095, 0.1132, 0.9058], ["O", 0.4644, 0.3067, 0.7824], ["O", 0.8305, 0.6402, 0.9607], ["Dy", 0.4771, 0.208, 0.7343], ["Ga", 0.4783, 0.6733, 0.7899], ["Ga", 0.1651, 0.1658, 0.6486], ["O", 0.686, 0.3718, 0.7373], ["O", 0.8143, 0.3829, 0.8447], ["Dy", 0.7449, 0.7864, 0.7601], ["O", 0.7546, 0.1037, 0.8326], ["O", 0.9313, 0.1071, 0.6884], ["O", 0.3103, 0.1509, 0.6335], ["O", 0.9031, 0.852, 0.7978], ["Dy", 0.8085, 0.5294, 0.8736], ["Dy", 0.6369, 0.0384, 0.7786], ["Dy", 0.026, 0.3499, 0.665], ["O", 0.5206, 0.5012, 0.9592], ["Dy", 0.8791, 0.3915, 0.7595], ["O", 0.965, 0.9769, 0.9644], ["Dy", 0.0088, 0.7314, 0.8089], ["Ga", 0.4175, 0.4311, 0.7639], ["O", 0.2536, 0.5214, 0.8562], ["Ga", 0.0926, 0.4538, 0.8777], ["O", 0.4091, 0.6802, 0.9069], ["O", 0.3279, 0.4873, 0.7895], ["O", 0.2144, 0.2908, 0.6802], ["O", 0.5779, 0.349, 0.8524], ["O", 0.5092, 0.6251, 0.7507]]}, "definitions": "The barrier for holes is the channel's valence edge less the insulator's, and that for electrons is the insulator's conduction edge less the channel's. By our own rule, the glass's valence edge passes over one filled level for every 20 anions, which in oxides usually puts it 0.2 to 0.7 eV under the highest, and with nitrogen can put it further. Its conduction edge passes over up to as many empty levels that are spread over fewer than ten atoms.", "run_times": ["r²SCAN and HSE06 on the channel's crystal in our DFT code (4 atoms): 11 s on 16 vCPUs (Intel Xeon).", "melt, quench and vibrations of the glass with PET-MAD, 6 runs (110 atoms): 1,610 to 2,680 s each on 4 vCPUs (AMD EPYC).", "r²SCAN relaxation of the glass in our DFT code, 6 runs (110 atoms): 219 to 532 s each on 16 vCPUs (Intel Xeon).", "levels of the glass in our DFT code, once with HSE06 and twice with dielectric-dependent PBE0, 6 runs (110 atoms): 431 to 652 s each on 16 vCPUs (Intel Xeon).", "melt and quench of the insulator on the channel with PET-MAD, 10 runs (292 atoms): 1,109 to 2,661 s each on 16 vCPUs (AMD EPYC).", "r²SCAN relaxation of the stack in our DFT code, 10 runs (382 atoms): 568 to 972 s each on 16 vCPUs (Intel Xeon)."]}